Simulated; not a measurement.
{"formula": "GaH2(BH4)", "space_group": "C2/c", "property": "infrared spectrum", "method": {"name": "r²SCAN+rVV10, from the harmonic vibrations at Γ and the Born charges, with the response to a field in r²SCAN", "program": "dft", "known_error": "In our tests of r²SCAN on 200 measured infrared and Raman lines of 41 crystals, half of the frequencies were within 1.6% and nine in ten within 7%, soft ones worst, but no intensity was compared with a measurement."}, "notes": ["By symmetry, the optical modes are 35Ag + 37Bg, seen in Raman spectra alone; and 34Au + 35Bu, seen in infrared spectra alone.", "Only a few kinds of bond are examined in naming a mode's motion, so it may also stretch others.", "The lines are at their harmonic, transverse frequencies. Stability away from Γ wasn't calculated. Intensities are areas, averaged over directions and for a mole of the formula as it's written. A relative one has the largest as 100, and is null where symmetry forbids the line. Brackets give the direction of the field that is absorbed. Only the main shares of the kinetic energy are given.", "Harmonic stretches of bonds to H lie several per cent above the real ones.", "The remaining notes are on the crystal's structure and ground state.", "The gap in r²SCAN+rVV10 is typically 20 to 30% too narrow, by our tests."], "caution": "Some of these results are doubtful; see the notes after them.", "structure": {"cell": {"a": 13.417, "b": 8.726, "c": 9.787, "beta": 125.21}, "sites": [["Ga", "4e", 0, 0.189, 0.25], ["Ga", "8f", 0.1909, 0.384, 0.7859], ["B", "4e", 0, 0.6695, 0.25], ["B", "8f", 0.1524, 0.0667, 0.513], ["H", "8f", 0.0141, 0.2524, 0.6602], ["H", "8f", 0.0762, 0.0121, 0.3715], ["H", "8f", 0.0806, 0.2523, 0.1992], ["H", "8f", 0.0838, 0.4204, 0.8467], ["H", "8f", 0.1273, 0.0136, 0.6034], ["H", "8f", 0.1418, 0.477, 0.6268], ["H", "8f", 0.1596, 0.2048, 0.5223], ["H", "8f", 0.2401, 0.2636, 0.1288], ["H", "8f", 0.2494, 0.0243, 0.536]], "relaxed_in": "r²SCAN+rVV10", "starting_structure": "a calculated one from the Materials Project"}, "values": {"infrared_active_lines": 69, "strongest_line_cm-1": 2185, "its_intensity_km_per_mol": 667, "total_intensity_km_per_mol": 3824, "highest_polar_longitudinal_frequency_cm-1": 2531, "lines": [{"frequency_cm-1": 25, "symmetry": "Bg", "relative_intensity": null, "raman_active": true, "kinetic_energy": "Ga 91%"}, {"frequency_cm-1": 50, "symmetry": "Bu (⊥ b)", "relative_intensity": 4, "raman_active": false, "kinetic_energy": "Ga 82%"}, {"frequency_cm-1": 56, "symmetry": "Ag", "relative_intensity": null, "raman_active": true, "kinetic_energy": "Ga 85%"}, {"frequency_cm-1": 61, "symmetry": "Bg", "relative_intensity": null, "raman_active": true, "kinetic_energy": "Ga 85%"}, {"frequency_cm-1": 67, "symmetry": "Au (∥ b)", "relative_intensity": 0, "raman_active": false, "kinetic_energy": "Ga 80%"}, {"frequency_cm-1": 70, "symmetry": "Bg", "relative_intensity": null, "raman_active": true, "kinetic_energy": "Ga 87%"}, {"frequency_cm-1": 75, "symmetry": "Bu (⊥ b)", "relative_intensity": 2, "raman_active": false, "kinetic_energy": "Ga 89%"}, {"frequency_cm-1": 75, "symmetry": "Ag", "relative_intensity": null, "raman_active": true, "kinetic_energy": "Ga 82%"}, {"frequency_cm-1": 76, "symmetry": "Bg", "relative_intensity": null, "raman_active": true, "kinetic_energy": "Ga 83%"}, {"frequency_cm-1": 104, "symmetry": "Au (∥ b)", "relative_intensity": 1, "raman_active": false, "kinetic_energy": "Ga 76%"}, {"frequency_cm-1": 106, "symmetry": "Ag", "relative_intensity": null, "raman_active": true, "kinetic_energy": "Ga 89%"}, {"frequency_cm-1": 107, "symmetry": "Bu (⊥ b)", "relative_intensity": 5, "raman_active": false, "kinetic_energy": "Ga 73%"}, {"frequency_cm-1": 109, "symmetry": "Ag", "relative_intensity": null, "raman_active": true, "kinetic_energy": "Ga 82%"}, {"frequency_cm-1": 114, "symmetry": "Au (∥ b)", "relative_intensity": 0, "raman_active": false, "kinetic_energy": "Ga 81%"}, {"frequency_cm-1": 115, "symmetry": "Bg", "relative_intensity": null, "raman_active": true, "kinetic_energy": "B 37%, Ga 33%, H 30%"}, {"frequency_cm-1": 120, "symmetry": "Bu (⊥ b)", "relative_intensity": 55, "raman_active": false, "kinetic_energy": "B 46%, H 36%, Ga 18%", "motion": "shifts BH₄ groups"}, {"frequency_cm-1": 128, "symmetry": "Bg", "relative_intensity": null, "raman_active": true, "kinetic_energy": "Ga 66%, B 21%"}, {"frequency_cm-1": 132, "symmetry": "Au (∥ b)", "relative_intensity": 0, "raman_active": false, "kinetic_energy": "Ga 48%, B 35%, H 17%"}, {"frequency_cm-1": 132, "symmetry": "Bu (⊥ b)", "relative_intensity": 6, "raman_active": false, "kinetic_energy": "B 45%, Ga 27%, H 27%", "motion": "shifts BH₄ groups"}, {"frequency_cm-1": 140, "symmetry": "Ag", "relative_intensity": null, "raman_active": true, "kinetic_energy": "B 45%, Ga 35%, H 21%", "motion": "shifts BH₄ groups"}, {"frequency_cm-1": 157, "symmetry": "Bg", "relative_intensity": null, "raman_active": true, "kinetic_energy": "B 49%, H 45%", "motion": "shifts BH₄ groups"}, {"frequency_cm-1": 168, "symmetry": "Bg", "relative_intensity": null, "raman_active": true, "kinetic_energy": "B 53%, H 38%", "motion": "shifts BH₄ groups"}, {"frequency_cm-1": 169, "symmetry": "Au (∥ b)", "relative_intensity": 0, "raman_active": false, "kinetic_energy": "B 67%, H 32%", "motion": "shifts BH₄ groups"}, {"frequency_cm-1": 175, "symmetry": "Bu (⊥ b)", "relative_intensity": 11, "raman_active": false, "kinetic_energy": "H 48%, B 42%", "motion": "shifts BH₄ groups"}, {"frequency_cm-1": 175, "symmetry": "Ag", "relative_intensity": null, "raman_active": true, "kinetic_energy": "B 68%, H 30%", "motion": "shifts BH₄ groups"}, {"frequency_cm-1": 184, "symmetry": "Bu (⊥ b)", "relative_intensity": 3, "raman_active": false, "kinetic_energy": "B 56%, H 28%, Ga 16%", "motion": "shifts BH₄ groups"}, {"frequency_cm-1": 194, "symmetry": "Au (∥ b)", "relative_intensity": 3, "raman_active": false, "kinetic_energy": "B 58%, H 26%, Ga 16%", "motion": "shifts BH₄ groups"}, {"frequency_cm-1": 197, "symmetry": "Bg", "relative_intensity": null, "raman_active": true, "kinetic_energy": "B 53%, H 26%, Ga 20%", "motion": "shifts BH₄ groups"}, {"frequency_cm-1": 210, "symmetry": "Ag", "relative_intensity": null, "raman_active": true, "kinetic_energy": "B 62%, H 29%", "motion": "shifts BH₄ groups"}, {"frequency_cm-1": 223, "symmetry": "Bu (⊥ b)", "relative_intensity": 1, "raman_active": false, "kinetic_energy": "H 83%", "motion": "turns BH₄ groups"}, {"frequency_cm-1": 250, "symmetry": "Bg", "relative_intensity": null, "raman_active": true, "kinetic_energy": "H 81%, B 17%", "motion": "turns BH₄ groups"}, {"frequency_cm-1": 282, "symmetry": "Au (∥ b)", "relative_intensity": 0, "raman_active": false, "kinetic_energy": "H 94%", "motion": "turns BH₄ groups"}, {"frequency_cm-1": 282, "symmetry": "Bu (⊥ b)", "relative_intensity": 1, "raman_active": false, "kinetic_energy": "H 95%", "motion": "turns BH₄ groups"}, {"frequency_cm-1": 287, "symmetry": "Bg", "relative_intensity": null, "raman_active": true, "kinetic_energy": "H 95%", "motion": "turns BH₄ groups"}, {"frequency_cm-1": 288, "symmetry": "Ag", "relative_intensity": null, "raman_active": true, "kinetic_energy": "H 97%", "motion": "turns BH₄ groups"}, {"frequency_cm-1": 345, "symmetry": "Bu (⊥ b)", "relative_intensity": 9, "raman_active": false, "kinetic_energy": "B 54%, H 42%", "motion": "shifts BH₄ groups"}, {"frequency_cm-1": 347, "symmetry": "Bg", "relative_intensity": null, "raman_active": true, "kinetic_energy": "B 51%, H 47%", "motion": "shifts BH₄ groups"}, {"frequency_cm-1": 348, "symmetry": "Au (∥ b)", "relative_intensity": 5, "raman_active": false, "kinetic_energy": "H 50%, B 47%", "motion": "shifts BH₄ groups"}, {"frequency_cm-1": 355, "symmetry": "Ag", "relative_intensity": null, "raman_active": true, "kinetic_energy": "B 53%, H 45%", "motion": "shifts BH₄ groups"}, {"frequency_cm-1": 411, "symmetry": "Bu (⊥ b)", "relative_intensity": 9, "raman_active": false, "kinetic_energy": "H 92%"}, {"frequency_cm-1": 432, "symmetry": "Au (∥ b)", "relative_intensity": 11, "raman_active": false, "kinetic_energy": "H 93%"}, {"frequency_cm-1": 435, "symmetry": "Bg", "relative_intensity": null, "raman_active": true, "kinetic_energy": "H 91%"}, {"frequency_cm-1": 438, "symmetry": "Ag", "relative_intensity": null, "raman_active": true, "kinetic_energy": "H 87%"}, {"frequency_cm-1": 456, "symmetry": "Au (∥ b)", "relative_intensity": 1, "raman_active": false, "kinetic_energy": "H 83%"}, {"frequency_cm-1": 468, "symmetry": "Ag", "relative_intensity": null, "raman_active": true, "kinetic_energy": "H 92%"}, {"frequency_cm-1": 483, "symmetry": "Bu (⊥ b)", "relative_intensity": 9, "raman_active": false, "kinetic_energy": "H 83%, B 16%"}, {"frequency_cm-1": 490, "symmetry": "Ag", "relative_intensity": null, "raman_active": true, "kinetic_energy": "H 79%, B 19%"}, {"frequency_cm-1": 495, "symmetry": "Au (∥ b)", "relative_intensity": 12, "raman_active": false, "kinetic_energy": "H 78%, B 20%"}, {"frequency_cm-1": 495, "symmetry": "Bg", "relative_intensity": null, "raman_active": true, "kinetic_energy": "H 78%, B 20%"}, {"frequency_cm-1": 507, "symmetry": "Bu (⊥ b)", "relative_intensity": 7, "raman_active": false, "kinetic_energy": "H 83%, B 15%"}, {"frequency_cm-1": 515, "symmetry": "Bg", "relative_intensity": null, "raman_active": true, "kinetic_energy": "H 86%"}, {"frequency_cm-1": 563, "symmetry": "Bu (⊥ b)", "relative_intensity": 1, "raman_active": false, "kinetic_energy": "H 96%"}, {"frequency_cm-1": 569, "symmetry": "Bg", "relative_intensity": null, "raman_active": true, "kinetic_energy": "H 96%"}, {"frequency_cm-1": 576, "symmetry": "Au (∥ b)", "relative_intensity": 0, "raman_active": false, "kinetic_energy": "H 97%"}, {"frequency_cm-1": 589, "symmetry": "Bu (⊥ b)", "relative_intensity": 11, "raman_active": false, "kinetic_energy": "H 95%"}, {"frequency_cm-1": 593, "symmetry": "Ag", "relative_intensity": null, "raman_active": true, "kinetic_energy": "H 98%"}, {"frequency_cm-1": 594, "symmetry": "Bg", "relative_intensity": null, "raman_active": true, "kinetic_energy": "H 95%"}, {"frequency_cm-1": 649, "symmetry": "Bg", "relative_intensity": null, "raman_active": true, "kinetic_energy": "H 98%"}, {"frequency_cm-1": 649, "symmetry": "Ag", "relative_intensity": null, "raman_active": true, "kinetic_energy": "H 99%"}, {"frequency_cm-1": 652, "symmetry": "Au (∥ b)", "relative_intensity": 0, "raman_active": false, "kinetic_energy": "H 98%"}, {"frequency_cm-1": 653, "symmetry": "Au (∥ b)", "relative_intensity": 2, "raman_active": false, "kinetic_energy": "H 99%"}, {"frequency_cm-1": 653, "symmetry": "Bu (⊥ b)", "relative_intensity": 1, "raman_active": false, "kinetic_energy": "H 98%"}, {"frequency_cm-1": 655, "symmetry": "Ag", "relative_intensity": null, "raman_active": true, "kinetic_energy": "H 99%"}, {"frequency_cm-1": 685, "symmetry": "Bu (⊥ b)", "relative_intensity": 15, "raman_active": false, "kinetic_energy": "H 88%"}, {"frequency_cm-1": 694, "symmetry": "Au (∥ b)", "relative_intensity": 4, "raman_active": false, "kinetic_energy": "H 95%"}, {"frequency_cm-1": 697, "symmetry": "Ag", "relative_intensity": null, "raman_active": true, "kinetic_energy": "H 100%"}, {"frequency_cm-1": 697, "symmetry": "Bg", "relative_intensity": null, "raman_active": true, "kinetic_energy": "H 85%"}, {"frequency_cm-1": 698, "symmetry": "Au (∥ b)", "relative_intensity": 0, "raman_active": false, "kinetic_energy": "H 99%"}, {"frequency_cm-1": 700, "symmetry": "Ag", "relative_intensity": null, "raman_active": true, "kinetic_energy": "H 93%"}, {"frequency_cm-1": 701, "symmetry": "Bu (⊥ b)", "relative_intensity": 25, "raman_active": false, "kinetic_energy": "H 85%, B 15%"}, {"frequency_cm-1": 704, "symmetry": "Bg", "relative_intensity": null, "raman_active": true, "kinetic_energy": "H 89%"}, {"frequency_cm-1": 705, "symmetry": "Au (∥ b)", "relative_intensity": 8, "raman_active": false, "kinetic_energy": "H 93%"}, {"frequency_cm-1": 712, "symmetry": "Ag", "relative_intensity": null, "raman_active": true, "kinetic_energy": "H 95%"}, {"frequency_cm-1": 713, "symmetry": "Bu (⊥ b)", "relative_intensity": 2, "raman_active": false, "kinetic_energy": "H 97%"}, {"frequency_cm-1": 723, "symmetry": "Bg", "relative_intensity": null, "raman_active": true, "kinetic_energy": "H 99%"}, {"frequency_cm-1": 1033, "symmetry": "Au (∥ b)", "relative_intensity": 0, "raman_active": false, "kinetic_energy": "H 91%", "motion": "bends BH₄ groups"}, {"frequency_cm-1": 1034, "symmetry": "Ag", "relative_intensity": null, "raman_active": true, "kinetic_energy": "H 91%", "motion": "bends BH₄ groups"}, {"frequency_cm-1": 1037, "symmetry": "Au (∥ b)", "relative_intensity": 0, "raman_active": false, "kinetic_energy": "H 91%", "motion": "bends BH₄ groups"}, {"frequency_cm-1": 1038, "symmetry": "Ag", "relative_intensity": null, "raman_active": true, "kinetic_energy": "H 91%", "motion": "bends BH₄ groups"}, {"frequency_cm-1": 1038, "symmetry": "Bu (⊥ b)", "relative_intensity": 1, "raman_active": false, "kinetic_energy": "H 90%", "motion": "bends BH₄ groups"}, {"frequency_cm-1": 1038, "symmetry": "Bg", "relative_intensity": null, "raman_active": true, "kinetic_energy": "H 91%", "motion": "bends BH₄ groups"}, {"frequency_cm-1": 1061, "symmetry": "Bu (⊥ b)", "relative_intensity": 13, "raman_active": false, "kinetic_energy": "H 83%, B 17%", "motion": "bends BH₄ groups"}, {"frequency_cm-1": 1061, "symmetry": "Bg", "relative_intensity": null, "raman_active": true, "kinetic_energy": "H 83%, B 17%", "motion": "bends BH₄ groups"}, {"frequency_cm-1": 1065, "symmetry": "Au (∥ b)", "relative_intensity": 0, "raman_active": false, "kinetic_energy": "H 85%, B 15%", "motion": "bends BH₄ groups"}, {"frequency_cm-1": 1065, "symmetry": "Ag", "relative_intensity": null, "raman_active": true, "kinetic_energy": "H 85%, B 15%", "motion": "bends BH₄ groups"}, {"frequency_cm-1": 1067, "symmetry": "Bg", "relative_intensity": null, "raman_active": true, "kinetic_energy": "H 83%, B 16%", "motion": "bends BH₄ groups"}, {"frequency_cm-1": 1067, "symmetry": "Bu (⊥ b)", "relative_intensity": 1, "raman_active": false, "kinetic_energy": "H 84%, B 16%", "motion": "bends BH₄ groups"}, {"frequency_cm-1": 1148, "symmetry": "Au (∥ b)", "relative_intensity": 0, "raman_active": false, "kinetic_energy": "H 97%", "motion": "bends BH₄ groups"}, {"frequency_cm-1": 1149, "symmetry": "Bu (⊥ b)", "relative_intensity": 0, "raman_active": false, "kinetic_energy": "H 97%", "motion": "bends BH₄ groups"}, {"frequency_cm-1": 1153, "symmetry": "Bg", "relative_intensity": null, "raman_active": true, "kinetic_energy": "H 97%", "motion": "bends BH₄ groups"}, {"frequency_cm-1": 1154, "symmetry": "Ag", "relative_intensity": null, "raman_active": true, "kinetic_energy": "H 97%", "motion": "bends BH₄ groups"}, {"frequency_cm-1": 1159, "symmetry": "Au (∥ b)", "relative_intensity": 0, "raman_active": false, "kinetic_energy": "H 97%", "motion": "bends BH₄ groups"}, {"frequency_cm-1": 1159, "symmetry": "Ag", "relative_intensity": null, "raman_active": true, "kinetic_energy": "H 97%", "motion": "bends BH₄ groups"}, {"frequency_cm-1": 1209, "symmetry": "Bg", "relative_intensity": null, "raman_active": true, "kinetic_energy": "H 90%", "motion": "bends BH₄ groups"}, {"frequency_cm-1": 1210, "symmetry": "Bu (⊥ b)", "relative_intensity": 39, "raman_active": false, "kinetic_energy": "H 89%", "motion": "bends BH₄ groups"}, {"frequency_cm-1": 1243, "symmetry": "Ag", "relative_intensity": null, "raman_active": true, "kinetic_energy": "H 92%", "motion": "bends BH₄ groups"}, {"frequency_cm-1": 1249, "symmetry": "Au (∥ b)", "relative_intensity": 10, "raman_active": false, "kinetic_energy": "H 92%", "motion": "bends BH₄ groups"}, {"frequency_cm-1": 1251, "symmetry": "Bg", "relative_intensity": null, "raman_active": true, "kinetic_energy": "H 92%", "motion": "bends BH₄ groups"}, {"frequency_cm-1": 1252, "symmetry": "Bu (⊥ b)", "relative_intensity": 11, "raman_active": false, "kinetic_energy": "H 92%", "motion": "bends BH₄ groups"}, {"frequency_cm-1": 1353, "symmetry": "Bg", "relative_intensity": null, "raman_active": true, "kinetic_energy": "H 99%", "motion": "bends BH₄ groups"}, {"frequency_cm-1": 1354, "symmetry": "Bu (⊥ b)", "relative_intensity": 0, "raman_active": false, "kinetic_energy": "H 99%", "motion": "bends BH₄ groups"}, {"frequency_cm-1": 1359, "symmetry": "Ag", "relative_intensity": null, "raman_active": true, "kinetic_energy": "H 99%", "motion": "bends BH₄ groups"}, {"frequency_cm-1": 1360, "symmetry": "Au (∥ b)", "relative_intensity": 0, "raman_active": false, "kinetic_energy": "H 99%", "motion": "bends BH₄ groups"}, {"frequency_cm-1": 1376, "symmetry": "Au (∥ b)", "relative_intensity": 0, "raman_active": false, "kinetic_energy": "H 99%", "motion": "bends BH₄ groups"}, {"frequency_cm-1": 1377, "symmetry": "Ag", "relative_intensity": null, "raman_active": true, "kinetic_energy": "H 99%", "motion": "bends BH₄ groups"}, {"frequency_cm-1": 2052, "symmetry": "Ag", "relative_intensity": null, "raman_active": true, "kinetic_energy": "H 100%", "motion": "stretches Ga–H"}, {"frequency_cm-1": 2054, "symmetry": "Au (∥ b)", "relative_intensity": 4, "raman_active": false, "kinetic_energy": "H 100%", "motion": "stretches Ga–H"}, {"frequency_cm-1": 2060, "symmetry": "Ag", "relative_intensity": null, "raman_active": true, "kinetic_energy": "H 100%", "motion": "stretches Ga–H"}, {"frequency_cm-1": 2060, "symmetry": "Bu (⊥ b)", "relative_intensity": 10, "raman_active": false, "kinetic_energy": "H 99%", "motion": "stretches Ga–H"}, {"frequency_cm-1": 2061, "symmetry": "Bg", "relative_intensity": null, "raman_active": true, "kinetic_energy": "H 100%", "motion": "stretches Ga–H"}, {"frequency_cm-1": 2062, "symmetry": "Au (∥ b)", "relative_intensity": 0, "raman_active": false, "kinetic_energy": "H 99%", "motion": "stretches Ga–H"}, {"frequency_cm-1": 2081, "symmetry": "Bu (⊥ b)", "relative_intensity": 13, "raman_active": false, "kinetic_energy": "H 98%", "motion": "stretches Ga–H"}, {"frequency_cm-1": 2082, "symmetry": "Bg", "relative_intensity": null, "raman_active": true, "kinetic_energy": "H 98%", "motion": "stretches Ga–H"}, {"frequency_cm-1": 2095, "symmetry": "Au (∥ b)", "relative_intensity": 16, "raman_active": false, "kinetic_energy": "H 98%", "motion": "stretches Ga–H"}, {"frequency_cm-1": 2100, "symmetry": "Bu (⊥ b)", "relative_intensity": 7, "raman_active": false, "kinetic_energy": "H 98%", "motion": "stretches Ga–H"}, {"frequency_cm-1": 2104, "symmetry": "Ag", "relative_intensity": null, "raman_active": true, "kinetic_energy": "H 98%", "motion": "stretches Ga–H"}, {"frequency_cm-1": 2111, "symmetry": "Bg", "relative_intensity": null, "raman_active": true, "kinetic_energy": "H 98%", "motion": "stretches Ga–H"}, {"frequency_cm-1": 2185, "symmetry": "Bu (⊥ b)", "relative_intensity": 100, "raman_active": false, "kinetic_energy": "H 93%", "motion": "stretches B–H antisymmetrically"}, {"frequency_cm-1": 2186, "symmetry": "Bg", "relative_intensity": null, "raman_active": true, "kinetic_energy": "H 93%", "motion": "stretches B–H antisymmetrically"}, {"frequency_cm-1": 2214, "symmetry": "Bu (⊥ b)", "relative_intensity": 54, "raman_active": false, "kinetic_energy": "H 94%", "motion": "stretches B–H"}, {"frequency_cm-1": 2216, "symmetry": "Bg", "relative_intensity": null, "raman_active": true, "kinetic_energy": "H 94%", "motion": "stretches B–H"}, {"frequency_cm-1": 2222, "symmetry": "Ag", "relative_intensity": null, "raman_active": true, "kinetic_energy": "H 95%", "motion": "stretches B–H"}, {"frequency_cm-1": 2223, "symmetry": "Au (∥ b)", "relative_intensity": 19, "raman_active": false, "kinetic_energy": "H 95%", "motion": "stretches B–H"}, {"frequency_cm-1": 2288, "symmetry": "Ag", "relative_intensity": null, "raman_active": true, "kinetic_energy": "H 95%", "motion": "stretches B–H"}, {"frequency_cm-1": 2291, "symmetry": "Au (∥ b)", "relative_intensity": 2, "raman_active": false, "kinetic_energy": "H 96%", "motion": "stretches B–H"}, {"frequency_cm-1": 2308, "symmetry": "Ag", "relative_intensity": null, "raman_active": true, "kinetic_energy": "H 96%", "motion": "stretches B–H"}, {"frequency_cm-1": 2308, "symmetry": "Au (∥ b)", "relative_intensity": 3, "raman_active": false, "kinetic_energy": "H 95%", "motion": "stretches B–H"}, {"frequency_cm-1": 2311, "symmetry": "Bu (⊥ b)", "relative_intensity": 3, "raman_active": false, "kinetic_energy": "H 94%", "motion": "stretches B–H antisymmetrically"}, {"frequency_cm-1": 2313, "symmetry": "Bg", "relative_intensity": null, "raman_active": true, "kinetic_energy": "H 94%", "motion": "stretches B–H"}, {"frequency_cm-1": 2470, "symmetry": "Au (∥ b)", "relative_intensity": 3, "raman_active": false, "kinetic_energy": "H 94%", "motion": "stretches B–H"}, {"frequency_cm-1": 2470, "symmetry": "Ag", "relative_intensity": null, "raman_active": true, "kinetic_energy": "H 93%", "motion": "stretches B–H"}, {"frequency_cm-1": 2480, "symmetry": "Bu (⊥ b)", "relative_intensity": 3, "raman_active": false, "kinetic_energy": "H 94%", "motion": "stretches B–H"}, {"frequency_cm-1": 2481, "symmetry": "Bg", "relative_intensity": null, "raman_active": true, "kinetic_energy": "H 94%", "motion": "stretches B–H"}, {"frequency_cm-1": 2483, "symmetry": "Au (∥ b)", "relative_intensity": 4, "raman_active": false, "kinetic_energy": "H 93%", "motion": "stretches B–H"}, {"frequency_cm-1": 2484, "symmetry": "Ag", "relative_intensity": null, "raman_active": true, "kinetic_energy": "H 94%", "motion": "stretches B–H"}, {"frequency_cm-1": 2512, "symmetry": "Bg", "relative_intensity": null, "raman_active": true, "kinetic_energy": "H 90%", "motion": "stretches B–H antisymmetrically"}, {"frequency_cm-1": 2513, "symmetry": "Bu (⊥ b)", "relative_intensity": 6, "raman_active": false, "kinetic_energy": "H 90%", "motion": "stretches B–H antisymmetrically"}, {"frequency_cm-1": 2524, "symmetry": "Bu (⊥ b)", "relative_intensity": 8, "raman_active": false, "kinetic_energy": "H 90%", "motion": "stretches B–H antisymmetrically"}, {"frequency_cm-1": 2527, "symmetry": "Au (∥ b)", "relative_intensity": 10, "raman_active": false, "kinetic_energy": "H 90%", "motion": "stretches B–H antisymmetrically"}, {"frequency_cm-1": 2529, "symmetry": "Bg", "relative_intensity": null, "raman_active": true, "kinetic_energy": "H 90%", "motion": "stretches B–H antisymmetrically"}, {"frequency_cm-1": 2531, "symmetry": "Ag", "relative_intensity": null, "raman_active": true, "kinetic_energy": "H 90%", "motion": "stretches B–H antisymmetrically"}]}, "ground_state": {"method": "r²SCAN+rVV10", "program": "dft", "energy_above_hull_meV_per_atom": 63, "magnetic_order": "none"}, "notes_on_the_results": {"notes": ["The Born charges, as means over directions and each element's atoms, are 2.02 for Ga, 0.18 for B and −0.37 for H. A line's dipole needn't follow from the mean Born charges, since their principal values run from 1.21 to 3.05 for Ga, from −0.14 to 0.50 for B and from −0.96 to −0.04 for H.", "The polar mode at 120 cm⁻¹ is so soft that a small error in the forces would move it far.", "The lowest vibration at Γ, at 25 cm⁻¹, is too near zero to tell whether the crystal would distort."]}, "run_times": {"this_property": ["r²SCAN+rVV10 finite-difference Γ-point phonons with their ground state (48 atoms, 24 k-points): 7.5 min on 16 vCPUs (Intel Xeon).", "r²SCAN DFPT permittivity and Born charges with their ground state (48 atoms, 24 k-points, further k-points of its own for the field's response): 19 s on 16 vCPUs (Intel Xeon).", "Together these used 2.1 vCPU-hours."]}}